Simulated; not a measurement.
{"formula": "Y6C2NS3", "space_group": "C2/m", "property": "relaxed structure and formation energy", "method": {"name": "r²SCAN", "program": "dft", "known_error": "On compounds other than oxides and halides in our tests, it missed measured formation enthalpies by 0.06 eV per atom and volumes by 1.6% on average. Its competing phases and elements may have used any of our builds. Put on one zero, their energies agreed within 0.13 meV per atom in nine of ten, but about one magnetic run in fifty ended in another state."}, "notes": ["A learned potential took the relaxation's first steps, and DFT finished it. No distortion of lower symmetry was looked for, except any that an order of spins or orbitals brings, so the crystal may be unstable against one.", "The hull is built from a list of measured and predicted phases of these elements, in the same method. Most of those were relaxed by a learned potential and then loosely by DFT, which in a few left the potential's cell as it was.", "In our tests the cohesive energies of 22 transition metals missed by 0.4 eV per atom on average, and a compound carries its elements' errors in proportion.", "The states at the Fermi level are averaged over about 0.1 eV.", "A label such as Y1 counts that element's sites, in the structure's order.", "The formation energy is relative to hcp Y (ferromagnetic in r²SCAN, unlike the real metal; the moments lower that metal by about 40 meV per Y atom), graphite, N₂ molecules and orthorhombic S₈.", "Our list of phases has no other structure of this formula, so none was compared."], "values": {"formation_energy_eV_per_atom": -1.753, "energy_above_hull_meV_per_atom": 5, "cohesive_energy_eV_per_atom": 6.22, "band_gap_eV": 0.0, "states_at_fermi_level_per_eV_per_atom": 0.16, "unenhanced_sommerfeld_coefficient_mJ_per_K2_per_mol_of_atoms": 0.38, "density_g_per_cm3": 4.98, "volume_Å3_per_atom": 18.55, "magnetic_order": "none", "dimensions_of_bonding": 3, "is_polar": false, "nearest_neighbours_Å": {"Y–C": 2.46, "Y–N": 2.51, "Y–S": 2.79}, "neighbours": {"Y1": "2 C at 2.50 Å, 1 N at 2.51 Å, 3 S (2 at 2.79 and 1 at 2.81 Å) and 9 Y at 3.41 to 3.70 Å [YC₂NS₃ octahedron, angles 83 to 95°]", "Y2": "3 C (2 at 2.53 and 1 at 2.56 Å), 3 S (1 at 2.79 and 2 at 2.80 Å) and 9 Y at 3.42 to 3.69 Å [YC₃S₃ octahedron, angles 82 to 95°]", "Y3": "1 C at 2.46 Å, 2 N at 2.51 Å, 3 S at 2.80 Å and 9 Y at 3.41 to 3.70 Å [YCN₂S₃ octahedron, angles 82 to 95°]", "C": "6 Y at 2.46 to 2.56 Å", "N": "6 Y at 2.51 Å", "S1 and S2": "6 Y at 2.79 to 2.81 Å"}, "lowest_mixture_of_other_formulas": [{"formula": "Y8C3NS4", "space_group": "R-3m", "share_of_atoms": 0.667, "formation_energy_eV_per_atom": -1.706, "structure_is_from": "Alexandria"}, {"formula": "Y3CS2", "space_group": "C2/m", "share_of_atoms": 0.25, "formation_energy_eV_per_atom": -1.829, "structure_is_by_analogy": true}, {"formula": "YN", "space_group": "Fm-3m", "share_of_atoms": 0.083, "formation_energy_eV_per_atom": -1.959, "structure_is_from": "the Materials Project"}], "energy_above_that_mixture_meV_per_atom": 5}, "structure": {"cell": {"a": 16.493, "b": 3.69, "c": 7.602, "beta": 105.81}, "sites": [["Y", "4i", 0.1583, 0, 0.1044], ["Y", "4i", 0.1746, 0, 0.5623], ["Y", "4i", 0.4906, 0, 0.7711], ["C", "4i", 0.3359, 0, 0.6712], ["N", "2a", 0, 0, 0], ["S", "2c", 0, 0, 0.5], ["S", "4i", 0.3341, 0, 0.1663]], "relaxed_in": "r²SCAN", "before_relaxation": {"source": "a calculated one from the Alexandria database", "space_group": "C2/m", "cell": {"a": 16.531, "b": 3.697, "c": 7.624, "beta": 105.83}, "sites": [["Y", "4i", 0.1585, 0, 0.1043], ["Y", "4i", 0.1746, 0, 0.5624], ["Y", "4i", 0.4907, 0, 0.7709], ["C", "4i", 0.3356, 0, 0.6709], ["N", "2a", 0, 0, 0], ["S", "2c", 0, 0, 0.5], ["S", "4i", 0.3341, 0, 0.1663]]}}, "notes_on_the_results": {"notes": ["Through its 2 C, 1 N and 3 S, Y1 shares edges with 12 Y, and corners with 6 Y (Y–N/C/S–Y 178 to 180°). Through its 3 C and 3 S, Y2 shares edges with 12 Y, and corners with 6 Y (Y–C/S–Y 178 to 180°). Through its 1 C, 2 N and 3 S, Y3 shares edges with 12 Y, and corners with 6 Y (Y–C/N/S–Y 179 to 180°).", "No lower state came from starting with parallel spins."]}, "run_times": {"relaxation_and_ground_state": ["The learned potential PET-MAD, first guess at the structure, which DFT may not use (12 atoms): 11 s on 4 vCPUs (AMD EPYC).", "r²SCAN single point, 2 runs (12 atoms): 14 s (160 k-points, light settings) and 15 s (36 k-points, spin-polarised) on 4 vCPUs (AMD EPYC).", "r²SCAN single point, 3 runs (12 atoms): from 9 s (160 k-points, spin-polarised, light settings) to 11 s (441 k-points) on 16 vCPUs (AMD EPYC), summing to 29 s.", "r²SCAN relaxation (12 atoms, 200 k-points, 6 steps): 17 s on 16 vCPUs (AMD EPYC).", "r²SCAN single point with band energies (12 atoms, 225 k-points, bands at 282 k-points): 10 s on 16 vCPUs (AMD EPYC).", "Together these used 18 vCPU-minutes."]}}